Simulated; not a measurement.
{"formula": "Sr2Au4Ge3Sb", "space_group": "P-4m2", "property": "relaxed structure and formation energy", "method": {"name": "r²SCAN", "program": "our DFT code", "known_error": "On alloys and other crystals with few anions or none in our tests, it missed measured formation enthalpies by 0.05 eV per atom and volumes by 1.5% on average. Its competing phases and elements may have used any of our builds. Put on one zero, their energies agreed within 0.13 meV per atom in nine of ten, but about one magnetic run in fifty ended in another state."}, "notes": ["A learned potential took the relaxation's first steps, and DFT finished it. No distortion of lower symmetry was looked for, except any that an order of spins or orbitals brings, so the crystal may be unstable against one.", "The values with spin–orbit coupling rest on a further run, with no atom moved. All the others leave it out. In our tests on six compounds, our DFT code and VASP differed by 0.01 eV per atom on average in the coupling's effect on the formation energy.", "The hull is built from a list of measured and predicted phases of these elements, in the same method. Most of those were relaxed by a learned potential and then loosely by DFT, which in a few left the potential's cell as it was.", "In our tests the cohesive energies of 22 transition metals missed by 0.4 eV per atom on average, and a compound carries its elements' errors in proportion.", "The states at the Fermi level are averaged over about 0.1 eV.", "A label such as Au1 counts that element's sites, in the structure's order.", "The formation energy is relative to fcc Sr (ferromagnetic in r²SCAN, unlike the real metal; the moments lower that metal by about 8 meV per Sr atom), fcc Au, diamond Ge and rhombohedral Sb.", "Our list of phases has no other structure of this formula, so none was compared."], "values": {"formation_energy_eV_per_atom": -0.516, "energy_above_hull_meV_per_atom": 67, "cohesive_energy_eV_per_atom": 3.66, "band_gap_eV": 0.0, "states_at_fermi_level_per_eV_per_atom": 0.36, "unenhanced_sommerfeld_coefficient_mJ_per_K2_per_mol_of_atoms": 0.86, "density_g_per_cm3": 9.57, "volume_Å3_per_atom": 22.6, "magnetic_order": "none", "formation_energy_with_spin_orbit_eV_per_atom": -0.529, "band_gap_with_spin_orbit_eV": 0.0, "states_at_fermi_level_with_spin_orbit_per_eV_per_atom": 0.36, "dimensions_of_bonding": 3, "is_polar": false, "nearest_neighbours_Å": {"Au–Ge": 2.51, "Au–Sb": 2.78, "Sr–Au": 3.45}, "neighbours": {"Sr": "8 Au (4 at 3.45 and 4 at 3.46 Å), 6 Ge (4 at 3.45 and 2 at 3.66 Å) and 2 Sb at 3.66 Å [1 more Ge at 3.94 Å]", "Au1 and Au2": "4 Ge at 2.65 Å, 4 Au at 3.22 Å and 4 Sr at 3.45 Å", "Au3": "3 Ge (1 at 2.51 and 2 at 2.78 Å), 2 Sb at 2.78 Å and 4 Sr at 3.46 Å", "Ge1": "4 Au at 2.78 Å, 4 Sb at 3.22 Å and 4 Sr at 3.66 Å [distorted cuboctahedron]", "Ge2": "5 Au (1 at 2.51 and 4 at 2.65 Å) and 4 Sr at 3.45 Å [1 more Sr at 3.94 Å]", "Sb": "4 Au at 2.78 Å, 4 Ge at 3.22 Å and 4 Sr at 3.66 Å [distorted cuboctahedron]"}, "lowest_mixture_of_other_formulas": [{"formula": "SrAu3Ge", "space_group": "P4/nmm", "share_of_atoms": 0.5, "formation_energy_eV_per_atom": -0.554, "structure_is_from": "the Materials Project"}, {"formula": "SrAuSb", "space_group": "P6_3/mmc", "share_of_atoms": 0.3, "formation_energy_eV_per_atom": -1.019}, {"formula": "Ge", "share_of_atoms": 0.2}], "energy_above_that_mixture_meV_per_atom": 67}, "structure": {"cell": {"a": 4.55, "c": 10.917}, "sites": [["Sr", "2g", 0, 0.5, 0.2371], ["Au", "1a", 0, 0, 0], ["Au", "1b", 0.5, 0.5, 0], ["Au", "2g", 0, 0.5, 0.6468], ["Ge", "1c", 0.5, 0.5, 0.5], ["Ge", "2g", 0, 0.5, 0.8763], ["Sb", "1d", 0, 0, 0.5]], "relaxed_in": "r²SCAN", "before_relaxation": {"source": "a calculated one from the Alexandria database", "space_group": "P-4m2", "cell": {"a": 4.587, "c": 11.104}, "sites": [["Sr", "2g", 0, 0.5, 0.2365], ["Au", "1a", 0, 0, 0], ["Au", "1b", 0.5, 0.5, 0], ["Au", "2g", 0, 0.5, 0.6484], ["Ge", "1c", 0.5, 0.5, 0.5], ["Ge", "2g", 0, 0.5, 0.877], ["Sb", "1d", 0, 0, 0.5]]}}, "notes_on_the_results": {"notes": ["No lower state came from starting with parallel spins."]}, "run_times": {"relaxation_and_ground_state": ["The learned potential PET-MAD, first guess at the structure, which DFT may not use (10 atoms): 11 s on 4 vCPUs (AMD EPYC).", "Our DFT code, r²SCAN single point, 5 runs (10 atoms): from 13 s (144 k-points, light settings) to 26 s (384 k-points) on 4 vCPUs (AMD EPYC), summing to 99 s.", "Our DFT code, r²SCAN relaxation, 2 runs (10 atoms): 13 s (192 k-points, 4 steps) and 18 s (384 k-points, 5 steps) on 16 vCPUs (AMD EPYC).", "Our DFT code, r²SCAN single point with band energies (10 atoms, 196 k-points, bands at 121 k-points): 22 s on 16 vCPUs (AMD EPYC).", "Our DFT code, r²SCAN single point with density of states (10 atoms, 147 k-points, 1,176-point k-mesh for the density of states): 18 s on 16 vCPUs (AMD EPYC).", "Our DFT code, r²SCAN+SOC single point with density of states (10 atoms, 147 k-points, 1,176-point k-mesh for the density of states): 47 s on 16 vCPUs (AMD EPYC).", "Together these used 39 vCPU-minutes."]}}